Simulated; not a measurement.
{"formula": "GeTe", "space_group": "R3m", "property": "the elastic constants, and the bulk, shear and Young's moduli", "method": {"name": "small strains, starting from the crystal as relaxed in r²SCAN+rVV10", "program": "our DFT code", "run_in": "r²SCAN+rVV10", "as_run": ["Our DFT code strained the relaxed crystal, in r²SCAN+rVV10."], "by_quantity": ["bulk modulus: r²SCAN+rVV10, Hill's mean"], "in_general": "The cell is strained slightly along each independent direction, its atoms are relaxed, and the elastic constants are read from the stresses, in the ground state's own method and magnetic order. The moduli are Hill's means for a dense polycrystal at 0 K. They say how a perfect crystal gives at first, and nothing of when it yields or breaks. Our DFT code, VASP or ABINIT gives the forces and stresses, and our own scripts fit the constants to them. Outside our DFT code they also relax the atoms, and they correct VASP's stress for its cutoff."}, "notes": ["Our DFT code strained the relaxed crystal, in r²SCAN+rVV10."], "caution": "Some of these results are doubtful; see the notes after them.", "structure": {"cell": {"a": 4.172, "c": 10.81}, "sites": [["Ge", "3a", 0, 0, 0], ["Te", "3a", 0, 0, 0.4677]], "relaxed_in": "r²SCAN+rVV10", "starting_structure": "a calculated one from the Materials Project"}, "values": {"bulk_modulus_in_GPa": 37, "shear_modulus_in_GPa": 29, "Young's_modulus_in_GPa": 68}, "notes_on_the_results": {"notes": ["Elastic constants in GPa (atoms relaxed under strains of about 1%, x along a and y in the plane of a and b): C₁₁ = 101, C₁₂ = 19.3, C₁₃ = 20.7, C₃₃ = 40.3, C₄₄ = 34.5, C₁₄ = −20.9.", "A polycrystal, by Hill's mean: bulk modulus 37.1 GPa, shear modulus 28.6 GPa, Young's modulus 68.2 GPa, Poisson's ratio 0.19. The crystal is so anisotropic that the mean is only a rough guide, since Reuss's and Voigt's bounds put the shear modulus between 23.1 and 34.0 GPa."]}, "run_times": {"this_calculation": ["Our DFT code, r²SCAN+rVV10 relaxation in a fixed cell for the elastic constants, 4 runs (2 atoms, 1,024 k-points): from 6 s (3 steps) to 10 s (4 steps) on 16 vCPUs, summing to 31 s.", "Our DFT code, r²SCAN+rVV10 relaxation in a fixed cell for the elastic constants (2 atoms, 1,024 k-points, 3 steps): 10 s on 4 vCPUs (Intel Xeon 6975P-C).", "Together these used 8.9 vCPU-minutes."]}}